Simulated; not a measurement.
{"formula": "Ca3Cu4Zn4", "space_group": "Immm", "property": "Bader charges", "method": {"name": "r²SCAN, with Bader's analysis of the density", "program": "our DFT code", "known_error": "In our tests on over 100 crystals, our DFT code's and VASP's mean charges of an element differed by 0.01 e in the median, and by about 0.3 e at most, in perchlorates, where our DFT code's match a calculation with all the electrons."}, "notes": ["Sites are numbered by element in the order of the structure's list, and are given only where an element's atoms differ by 0.05 e or more.", "A Bader charge is not an oxidation state: in a salt it's usually smaller, and in an alloy it also counts how the atoms share the space.", "Our own script averages the atoms' charges, and gives any maximum of the density on a bond between two like atoms of a non-metal or metalloid to those atoms.", "Electrons between the atoms, as in an electride, count as an atom's unless the density has a maximum there."], "caution": "The crystal's structure or ground state is in some doubt; see the notes after the results.", "values": {"mean_charges_e": {"Ca": 1.4, "Cu": -0.72, "Zn": -0.32}, "charges_of_unlike_sites_e": {"Cu1": -0.77, "Cu2": -0.68, "Zn1": -0.11, "Zn2": -0.53}, "mean_basin_volumes_Å3": {"Ca": 14.3, "Cu": 21.4, "Zn": 20.3}}, "structure": {"cell": {"a": 3.976, "b": 4.157, "c": 25.388}, "sites": [["Ca", "2a", 0, 0, 0], ["Ca", "4j", 0.5, 0, 0.3523], ["Cu", "4i", 0, 0, 0.4522], ["Cu", "4j", 0.5, 0, 0.1937], ["Zn", "4i", 0, 0, 0.2511], ["Zn", "4j", 0.5, 0, 0.0977]], "relaxed_in": "r²SCAN", "starting_structure": "a calculated one from the Alexandria database"}, "ground_state": {"method": "r²SCAN", "program": "our DFT code", "energy_above_hull_meV_per_atom": 49, "magnetic_order": "none"}, "notes_on_the_results": {"notes": ["The remaining notes are on the crystal's structure and ground state.", "Another structure of this formula, one from Alexandria in space group I-43m, lies 23 meV per atom below the crystal."]}, "run_times": {"this_property": ["Our DFT code, r²SCAN single point with Bader charges (11 atoms, 560 k-points): 19 s on 16 vCPUs (AMD EPYC)."]}}